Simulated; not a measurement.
{"material": "Hf(0001) on TiSi(210) (FeB structure)", "family": "metal films on ceramics with which they would react", "design": {"metal": "Hf(0001)", "substrate": "TiSi(210)"}, "interface": "Hf(0001) on TiSi(210) (FeB structure)", "metal_structure": "hcp", "model": "A clean film on a clean face, at 0 K. It is strained to a common cell with at least six of its atoms to a layer, and never to a smaller one or a multiple of that, even where the two lattices match, so it usually meets the face at many different sites. The work of adhesion is the work to part them, or twice the metal's surface energy if that is less. The contact angle follows from it by the Young–Dupré equation.", "method": "r²SCAN+rVV10 with PAW at 450 eV, in the DFT code. The learned potential PET-MAD searched for the face's reconstruction and the film's placing, and DFT relaxed the lowest that it found, with the ceramic's lower half held and the film's outer layers rigid. There is no dipole correction. Each material's crystal and surface energy, and an insulator's band edges, were calculated once beforehand, and aren't among this design's timed runs.", "check_against_measurements": {"summary": "This method failed its check. On 45 pairs that would react, changes in the work of adhesion were 1.3 J/m² from those of liquid drops, mostly read at second hand, where 0.45 was allowed and predicting none gives 0.94. Under half of the large changes had the right sign. The drops' works were divided by 0.78, for temperature. A real drop lies on the products of its reaction, while this film lies on the unreacted crystal. The angle was not scored, and the height and any barrier are unchecked.", "properties": {}}, "work_of_adhesion_J_per_m2": 3.44, "work_to_part_J_per_m2": 3.44, "work_to_part_before_sides_relax_J_per_m2": 3.79, "work_to_part_by_PET_MAD_J_per_m2": 3.23, "given_back_as_sides_relax_J_per_m2": {"film": 0.15, "ceramic": 0.2}, "contact_angle_degrees": 54, "metal_surface_energy_J_per_m2": 2.17, "ceramic_surface_energy_mean_of_both_faces_J_per_m2": 1.82, "first_layer_above_highest_ceramic_atom_angstrom": 2.05, "first_layer_to_nearest_ceramic_atom": {"Hf–Si": {"least_angstrom": 2.56, "mean_angstrom": 2.79, "film_atoms": 17, "film_atoms_near_the_least": 13, "near_means_within_angstrom": 0.35}, "Hf–Ti": {"least_angstrom": 2.72, "mean_angstrom": 3.0, "film_atoms": 17, "film_atoms_near_the_least": 12, "near_means_within_angstrom": 0.35}}, "in_the_top_angstrom_of_a_cell_of_the_bare_face": "4 Si and 4 Ti", "area_angstrom2": 145.5, "film_principal_strains": [0.0278, -0.0527], "angle_as_laid_between_film_shortest_in_plane_bond_and_face_shortest_repeat_degrees": 10.1, "k_mesh": [3, 2, 1], "crystals": ["TiSi is indexed in Pnma, with a = 6.490 Å, b = 3.627 Å, c = 4.982 Å, as DFT relaxed it. It started from the Materials Project's entry mp-7092, which PET-MAD relaxed first."], "structure_relaxed_by_PET_MAD": {"cell_angstrom": [[-9.734, 4.982, 0.0], [-9.734, -9.964, 0.0], [0.0, 0.0, 28.996]], "elements": ["Si", "Si", "Si", "Si", "Si", "Si", "Ti", "Ti", "Ti", "Ti", "Ti", "Ti", "Ti", "Ti", "Ti", "Ti", "Ti", "Ti", "Si", "Si", "Si", "Si", "Si", "Si", "Si", "Si", "Si", "Si", "Si", "Si", "Ti", "Ti", "Ti", "Ti", "Ti", "Ti", "Ti", "Ti", "Ti", "Ti", "Ti", "Ti", "Si", "Si", "Si", "Si", "Si", "Si", "Si", "Si", "Si", "Si", "Si", "Si", "Ti", "Ti", "Ti", "Ti", "Ti", "Ti", "Ti", "Ti", "Ti", "Ti", "Ti", "Ti", "Si", "Si", "Si", "Si", "Si", "Si", "Si", "Si", "Si", "Si", "Si", "Si", "Ti", "Ti", "Ti", "Ti", "Ti", "Ti", "Ti", "Ti", "Ti", "Ti", "Ti", "Ti", "Si", "Si", "Si", "Si", "Si", "Si", "Hf", "Hf", "Hf", "Hf", "Hf", "Hf", "Hf", "Hf", "Hf", "Hf", "Hf", "Hf", "Hf", "Hf", "Hf", "Hf", "Hf", "Hf", "Hf", "Hf", "Hf", "Hf", "Hf", "Hf", "Hf", "Hf", "Hf", "Hf", "Hf", "Hf", "Hf", "Hf", "Hf", "Hf", "Hf", "Hf", "Hf", "Hf", "Hf", "Hf", "Hf", "Hf", "Hf", "Hf", "Hf", "Hf", "Hf", "Hf", "Hf", "Hf", "Hf", "Hf", "Hf", "Hf", "Hf", "Hf", "Hf", "Hf", "Hf", "Hf", "Hf", "Hf", "Hf", "Hf", "Hf", "Hf", "Hf", "Hf"], "positions_angstrom": [[-17.789, -4.233, 5.5], [-8.055, 0.749, 5.5], [-8.055, -4.233, 5.5], [-12.922, -3.242, 5.5], [-12.922, -8.224, 5.5], [-3.188, -3.242, 5.5], [-15.284, -4.381, 5.908], [-5.55, 0.601, 5.908], [-5.55, -4.381, 5.908], [-10.418, -3.094, 5.908], [-10.418, -8.076, 5.908], [-10.418, 1.888, 5.908], [-7.527, -6.827, 6.324], [-7.527, 3.137, 6.324], [-7.527, -1.845, 6.324], [-12.394, -0.648, 6.324], [-12.394, -5.629, 6.324], [-2.659, -0.648, 6.324], [-9.824, -0.666, 6.177], [-9.824, -5.647, 6.177], [-9.824, 4.316, 6.177], [-14.692, -1.827, 6.176], [-14.692, -6.809, 6.176], [-4.957, -1.827, 6.176], [-10.755, -4.307, 8.049], [-10.755, -9.289, 8.049], [-10.755, 0.675, 8.049], [-15.622, -3.167, 8.049], [-5.888, 1.815, 8.049], [-5.888, -3.167, 8.049], [-13.062, -3.128, 8.169], [-13.062, -8.11, 8.169], [-3.328, -3.128, 8.169], [-17.929, -4.345, 8.169], [-8.194, 0.637, 8.169], [-8.194, -4.345, 8.169], [-10.189, -1.851, 8.676], [-10.189, -6.833, 8.676], [-10.189, 3.131, 8.676], [-15.056, -0.64, 8.676], [-15.056, -5.622, 8.676], [-5.322, -0.64, 8.676], [-12.492, -0.722, 8.822], [-12.492, -5.704, 8.822], [-2.758, -0.722, 8.822], [-7.625, -6.751, 8.822], [-7.625, 3.213, 8.822], [-7.625, -1.769, 8.822], [-8.562, -8.226, 10.448], [-8.558, 1.753, 10.477], [-8.52, -3.248, 10.465], [-13.433, -4.244, 10.394], [-3.698, 0.764, 10.456], [-13.386, 0.762, 10.477], [-15.745, -3.14, 10.655], [-6.023, 1.86, 10.685], [-5.969, -3.102, 10.6], [-10.838, -4.385, 10.595], [-10.892, -9.312, 10.649], [-10.866, 0.644, 10.686], [-12.793, -1.865, 11.111], [-12.833, -6.814, 11.181], [-3.106, -1.824, 11.173], [-7.944, -5.66, 11.147], [-17.714, -5.62, 11.167], [-7.959, -0.64, 11.162], [-15.093, -0.71, 11.169], [-15.157, -5.635, 11.243], [-5.42, -0.644, 11.25], [-10.233, -1.803, 11.186], [-10.276, -6.811, 11.278], [-10.297, 3.156, 11.23], [-11.108, -3.226, 12.868], [-11.182, -8.089, 13.4], [-11.207, 1.816, 13.399], [-15.985, -4.229, 13.509], [-6.299, 0.716, 13.31], [-6.285, -4.336, 12.846], [-8.571, -8.071, 12.939], [-8.663, 1.876, 13.023], [-8.578, -3.19, 13.051], [-13.413, -4.33, 12.817], [-3.794, 0.732, 12.986], [-13.468, 0.596, 13.06], [-15.306, -1.852, 13.339], [-15.621, -6.78, 13.398], [-5.813, -1.972, 13.307], [-10.6, -0.68, 13.334], [-10.542, -5.582, 13.453], [-1.007, -0.542, 13.287], [-12.834, -1.908, 13.688], [-13.11, -6.683, 13.806], [-3.34, -1.604, 13.786], [-7.897, -5.76, 13.808], [-18.037, -5.606, 13.743], [-8.105, -0.701, 13.802], [-16.445, -2.402, 15.878], [-19.249, -3.677, 15.691], [-21.994, -4.734, 15.779], [-9.996, 3.125, 15.764], [-12.949, 1.884, 15.95], [-15.823, 0.708, 15.525], [-18.73, -0.207, 16.096], [-21.414, -1.427, 16.059], [-24.293, -2.76, 15.916], [-15.114, 4.139, 15.824], [-17.98, 2.84, 16.007], [-20.879, 1.794, 15.59], [-23.815, 0.518, 15.628], [-16.79, -5.669, 16.049], [-17.41, 6.168, 15.859], [-20.296, 4.999, 15.989], [-13.553, -1.151, 16.03], [-15.377, -0.897, 18.4], [-18.246, -2.149, 18.384], [-21.043, -3.305, 18.39], [-18.753, -5.32, 18.381], [-11.875, 3.451, 18.364], [-14.791, 2.256, 18.335], [-17.572, 1.139, 18.494], [-20.483, 0.03, 18.504], [-23.377, -1.185, 18.381], [-14.128, 5.486, 18.415], [-17.014, 4.389, 18.405], [-19.907, 3.136, 18.369], [-22.765, 1.955, 18.328], [-15.852, -4.078, 18.408], [-26.164, -2.441, 18.469], [-19.295, 6.429, 18.404], [-12.431, 0.245, 18.468], [-16.35, -2.387, 20.983], [-19.214, -3.559, 20.983], [-22.077, -4.731, 20.983], [-10.052, 3.181, 20.983], [-12.915, 2.009, 20.983], [-15.778, 0.837, 20.983], [-18.641, -0.335, 20.983], [-21.504, -1.508, 20.983], [-24.367, -2.68, 20.983], [-15.205, 4.06, 20.983], [-18.068, 2.888, 20.983], [-20.931, 1.716, 20.983], [-23.794, 0.544, 20.983], [-16.923, -5.61, 20.983], [-17.496, 6.112, 20.983], [-20.359, 4.94, 20.983], [-13.488, -1.214, 20.983], [-15.205, -0.922, 23.496], [-18.068, -2.094, 23.496], [-20.932, -3.266, 23.496], [-18.641, -5.317, 23.496], [-11.77, 3.474, 23.496], [-14.633, 2.302, 23.496], [-17.496, 1.13, 23.496], [-20.359, -0.042, 23.496], [-23.222, -1.214, 23.496], [-14.06, 5.526, 23.496], [-16.923, 4.353, 23.496], [-19.786, 3.181, 23.496], [-22.649, 2.009, 23.496], [-15.778, -4.145, 23.496], [-26.085, -2.387, 23.496], [-19.214, 6.405, 23.496], [-12.342, 0.251, 23.496]]}, "structure_relaxed_by_DFT": {"cell_angstrom": [[-9.734, 4.982, 0.0], [-9.734, -9.964, 0.0], [0.0, 0.0, 28.996]], "elements": ["Si", "Si", "Si", "Si", "Si", "Si", "Ti", "Ti", "Ti", "Ti", "Ti", "Ti", "Ti", "Ti", "Ti", "Ti", "Ti", "Ti", "Si", "Si", "Si", "Si", "Si", "Si", "Si", "Si", "Si", "Si", "Si", "Si", "Ti", "Ti", "Ti", "Ti", "Ti", "Ti", "Ti", "Ti", "Ti", "Ti", "Ti", "Ti", "Si", "Si", "Si", "Si", "Si", "Si", "Si", "Si", "Si", "Si", "Si", "Si", "Ti", "Ti", "Ti", "Ti", "Ti", "Ti", "Ti", "Ti", "Ti", "Ti", "Ti", "Ti", "Si", "Si", "Si", "Si", "Si", "Si", "Si", "Si", "Si", "Si", "Si", "Si", "Ti", "Ti", "Ti", "Ti", "Ti", "Ti", "Ti", "Ti", "Ti", "Ti", "Ti", "Ti", "Si", "Si", "Si", "Si", "Si", "Si", "Hf", "Hf", "Hf", "Hf", "Hf", "Hf", "Hf", "Hf", "Hf", "Hf", "Hf", "Hf", "Hf", "Hf", "Hf", "Hf", "Hf", "Hf", "Hf", "Hf", "Hf", "Hf", "Hf", "Hf", "Hf", "Hf", "Hf", "Hf", "Hf", "Hf", "Hf", "Hf", "Hf", "Hf", "Hf", "Hf", "Hf", "Hf", "Hf", "Hf", "Hf", "Hf", "Hf", "Hf", "Hf", "Hf", "Hf", "Hf", "Hf", "Hf", "Hf", "Hf", "Hf", "Hf", "Hf", "Hf", "Hf", "Hf", "Hf", "Hf", "Hf", "Hf", "Hf", "Hf", "Hf", "Hf", "Hf", "Hf"], "positions_angstrom": [[-17.789, -4.233, 5.5], [-8.055, 0.749, 5.5], [-8.055, -4.233, 5.5], [-12.922, -3.242, 5.5], [-12.922, -8.224, 5.5], [-3.188, -3.242, 5.5], [-15.284, -4.381, 5.908], [-5.55, 0.601, 5.908], [-5.55, -4.381, 5.908], [-10.418, -3.094, 5.908], [-10.418, -8.076, 5.908], [-10.418, 1.888, 5.908], [-7.527, -6.827, 6.324], [-7.527, 3.137, 6.324], [-7.527, -1.845, 6.324], [-12.394, -0.648, 6.324], [-12.394, -5.629, 6.324], [-2.659, -0.648, 6.324], [-9.824, -0.666, 6.177], [-9.824, -5.647, 6.177], [-9.824, 4.316, 6.177], [-14.692, -1.827, 6.176], [-14.692, -6.809, 6.176], [-4.957, -1.827, 6.176], [-10.755, -4.307, 8.049], [-10.755, -9.289, 8.049], [-10.755, 0.675, 8.049], [-15.622, -3.167, 8.049], [-5.888, 1.815, 8.049], [-5.888, -3.167, 8.049], [-13.062, -3.128, 8.169], [-13.062, -8.11, 8.169], [-3.328, -3.128, 8.169], [-17.929, -4.345, 8.169], [-8.194, 0.637, 8.169], [-8.194, -4.345, 8.169], [-10.189, -1.851, 8.676], [-10.189, -6.833, 8.676], [-10.189, 3.131, 8.676], [-15.056, -0.64, 8.676], [-15.056, -5.622, 8.676], [-5.322, -0.64, 8.676], [-12.492, -0.722, 8.822], [-12.492, -5.704, 8.822], [-2.758, -0.722, 8.822], [-7.625, -6.751, 8.822], [-7.625, 3.213, 8.822], [-7.625, -1.769, 8.822], [-8.583, -8.214, 10.44], [-8.567, 1.759, 10.481], [-8.529, -3.246, 10.467], [-13.448, -4.245, 10.389], [-3.712, 0.763, 10.454], [-13.398, 0.754, 10.467], [-15.765, -3.131, 10.665], [-6.036, 1.878, 10.686], [-5.978, -3.087, 10.607], [-10.857, -4.372, 10.597], [-10.906, -9.309, 10.66], [-10.874, 0.633, 10.69], [-12.809, -1.863, 11.069], [-12.87, -6.802, 11.151], [-3.146, -1.821, 11.13], [-7.976, -5.654, 11.115], [-17.754, -5.616, 11.128], [-7.978, -0.635, 11.125], [-15.111, -0.701, 11.158], [-15.194, -5.607, 11.241], [-5.442, -0.626, 11.238], [-10.24, -1.81, 11.179], [-10.308, -6.8, 11.268], [-10.326, 3.143, 11.221], [-11.152, -3.217, 12.852], [-11.232, -8.089, 13.295], [-11.238, 1.838, 13.293], [-16.039, -4.23, 13.429], [-6.312, 0.722, 13.296], [-6.323, -4.332, 12.825], [-8.608, -8.055, 12.94], [-8.686, 1.883, 13.041], [-8.619, -3.196, 13.059], [-13.472, -4.303, 12.825], [-3.833, 0.746, 12.985], [-13.51, 0.62, 13.039], [-15.34, -1.844, 13.316], [-15.673, -6.764, 13.368], [-5.842, -1.967, 13.278], [-10.62, -0.664, 13.303], [-10.594, -5.58, 13.444], [-1.049, -0.53, 13.252], [-12.859, -1.868, 13.627], [-13.157, -6.679, 13.764], [-3.37, -1.603, 13.739], [-7.934, -5.752, 13.753], [-18.082, -5.592, 13.694], [-8.122, -0.704, 13.765], [-16.48, -2.404, 15.82], [-19.295, -3.672, 15.64], [-22.033, -4.745, 15.743], [-10.04, 3.116, 15.728], [-12.961, 1.866, 15.886], [-15.871, 0.717, 15.514], [-18.779, -0.219, 16.023], [-21.454, -1.429, 16.006], [-24.343, -2.812, 15.829], [-15.142, 4.115, 15.799], [-18.044, 2.834, 15.963], [-20.953, 1.776, 15.592], [-23.879, 0.471, 15.586], [-16.838, -5.718, 15.993], [-17.449, 6.133, 15.831], [-20.33, 4.998, 15.932], [-13.591, -1.156, 15.975], [-15.416, -0.897, 18.321], [-18.281, -2.152, 18.278], [-21.071, -3.302, 18.314], [-18.8, -5.31, 18.271], [-11.915, 3.448, 18.258], [-14.805, 2.236, 18.252], [-17.578, 1.136, 18.396], [-20.507, 0.068, 18.395], [-23.438, -1.175, 18.295], [-14.152, 5.51, 18.327], [-17.047, 4.389, 18.325], [-19.962, 3.127, 18.281], [-22.804, 1.939, 18.251], [-15.878, -4.06, 18.322], [-26.206, -2.453, 18.387], [-19.326, 6.442, 18.299], [-12.443, 0.256, 18.394], [-16.332, -2.395, 20.913], [-19.196, -3.568, 20.913], [-22.058, -4.74, 20.913], [-10.034, 3.173, 20.913], [-12.897, 2.0, 20.913], [-15.76, 0.828, 20.913], [-18.623, -0.344, 20.913], [-21.486, -1.516, 20.913], [-24.349, -2.688, 20.913], [-15.187, 4.052, 20.913], [-18.05, 2.88, 20.913], [-20.913, 1.707, 20.913], [-23.776, 0.535, 20.913], [-16.905, -5.619, 20.913], [-17.478, 6.103, 20.913], [-20.341, 4.931, 20.913], [-13.469, -1.223, 20.913], [-15.187, -0.93, 23.426], [-18.05, -2.102, 23.426], [-20.913, -3.274, 23.426], [-18.623, -5.326, 23.426], [-11.752, 3.466, 23.426], [-14.615, 2.293, 23.426], [-17.478, 1.121, 23.426], [-20.341, -0.051, 23.426], [-23.204, -1.223, 23.426], [-14.042, 5.517, 23.426], [-16.905, 4.345, 23.426], [-19.768, 3.173, 23.426], [-22.631, 2.0, 23.426], [-15.76, -4.154, 23.426], [-26.067, -2.395, 23.426], [-19.196, 6.396, 23.426], [-12.324, 0.242, 23.426]]}, "notes_on_the_results": {"warnings": ["By PET-MAD's energies of known phases, these two would react, by 0.23 eV an atom. This is their contact before any new phase has grown."]}, "run_times": ["search of a film's placings with PET-MAD (164 atoms): 106 s on 16 vCPUs (AMD EPYC).", "r²SCAN+rVV10 relaxation of a slab, 5 runs (68 to 164 atoms): 81 to 1,772 s each on 16 vCPUs (Intel Xeon)."]}